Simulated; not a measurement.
{"formula": "NiSbF5", "space_group": "P-1", "property": "lattice thermal conductivity", "of": {"temperature_K": 600}, "method": {"name": "the phonons' Boltzmann equation with three-phonon, four-phonon and isotope scattering but none by spins, and wave-like tunnelling between branches, on forces from r²SCAN+U", "program": "The DFT code, phono3py 4.13 and FourPhonon 1.3, with our own scripts for the force constants", "known_error": "In our tests near 300 K, some in PBEsol, crystals that were too anharmonic for this method or had imaginary modes came out at 0.3 to 4 times the measured value."}, "notes": ["The crystal is taken as perfectly ordered, and any mixing of its elements on one kind of site, as in a solid solution, would usually lower the conductivity, and greatly if their masses differ widely.", "The forces are those of the antiferromagnetic state that was calculated, at 0 K. Heat that the spins carry is left out, and so is their scattering of phonons. That scattering would lower the lattice's part, above all where the spins are disordered. In our test at 300 K, MnF₂, MnO and MnTe, and NiO and Fe₂O₃ with a U, came out at 0.7 to 1.4 times their measured conductivities, but Cr₂O₃ at 3.4 times.", "An element's sites are numbered in the order in which the structure lists them.", "Wavevectors q are in the reciprocal axes of the conventional cell.", "The values leave out spin–orbit coupling.", "The remaining notes are on the crystal's structure and ground state.", "In our tests on five chlorides and bromides, the gap in r²SCAN with a U was up to 1.5 eV too narrow. We have tested no fluoride, whose gap may be several eV too narrow.", "r²SCAN+U can choose the wrong magnetic order, or give one to a crystal that really has none."], "caution": "Some of these results are doubtful; see the notes after them.", "values": {"conductivity_W_per_m_K": null}, "structure": {"cell": {"a": 5.121, "b": 5.781, "c": 7.293, "alpha": 76.47, "beta": 74.85, "gamma": 72.16}, "sites": [["Ni", "1a", 0, 0, 0], ["Ni", "1f", 0.5, 0, 0.5], ["Sb", "2i", 0.1061, 0.5872, 0.7159], ["F", "2i", 0.15, 0.6465, 0.1202], ["F", "2i", 0.1772, 0.165, 0.1373], ["F", "2i", 0.1977, 0.3227, 0.439], ["F", "2i", 0.2995, 0.9373, 0.7698], ["F", "2i", 0.2646, 0.8059, 0.462]], "relaxed_in": "r²SCAN+U (U = 2.4 eV on Ni)", "starting_structure": "a calculated one from the Alexandria database"}, "ground_state": {"method": "r²SCAN+U", "program": "dft", "energy_above_hull_meV_per_atom": 85, "magnetic_order": "antiferromagnetic"}, "notes_on_the_results": {"notes": ["The conductivity isn't settled, since at 600 K the calculated widths of its phonons are on average 22.2% of their frequencies, counting none as over 100%, and we trust this perturbation theory only up to 8%. Without four-phonon scattering, whose calculated rates are unsure once they are so high, the mean width would be 12.7%. The fitted force constants give no imaginary phonon.", "The solution itself came to 0.81 W/(m K), as a mean over directions. That and the figures below may be far off, and count as no values. In our tests, crystals that were too anharmonic mostly came out at 0.4 to 0.9 times their measured conductivities, but CuI at 4 times. The force constants were fitted to the forces in 70 randomly displaced supercells, with Born charges found by perturbation theory with PBEsol+U, on the crystal as relaxed in that, with a U of 6.2 eV on Ni.", "By direction, the solution came to 0.72 W/(m K) along a, 0.85 along b and 0.80 along c, and its principal values are 0.62, 0.78 and 1.02. The lowest lies 30° from a.", "The heat capacity is 2.84 MJ/(m³ K). In displacements as large as classical thermal motion's, the cubic forces are 27% of the harmonic ones. The strongest bonds set that figure, which says little of a loosely held atom. Over all the modes, most of which carry little heat, the phonons' widths are on average 22.2% of their frequencies, and would be 12.7% without four-phonon scattering. Four-phonon collisions make 36% of the scattering of those that carry the heat.", "Half of the heat is carried by phonons below 126 cm⁻¹, and nine tenths below 375, in a spectrum that reaches 559. Half is carried by free paths of over 0.31 nm, in modes that hold 8.1% of the heat capacity. Half is carried by phonons that are faster than 1.5 km/s, and half by those that live longer than 0.22 ps. These medians follow whichever modes still carry the heat, so more scattering can raise them.", "By frequency, in steps of 50 cm⁻¹ from zero, the shares of the heat are 27, 18, 11, 6, 9, 12, 5, 4, 3 and 2%, with 3% above 500. By branch, counted from the lowest at each wavevector, the first 6 carry 9, 19, 7, 2, 3 and 2%, and the other 36 together 58%.", "These are the 8 modes with the largest shares of the heat on this mesh of 567 wavevectors, each with its number of equivalent wavevectors, its frequency, speed and lifetime, and their joint share: branch 3 at q = (1/9, 0, 0), ×2, 28 cm⁻¹, 3.7 km/s, 1.6 ps, 1.5%; branch 1 at q = (1/9, −1/9, 0), ×2, 25 cm⁻¹, 2.2 km/s, 5.2 ps, 1.3%; branch 2 at q = (1/9, 1/9, 0), ×2, 20 cm⁻¹, 2.3 km/s, 3.7 ps, 1.3%; branch 2 at q = (1/9, −1/9, 0), ×2, 29 cm⁻¹, 2.4 km/s, 3.8 ps, 1.1%; branch 3 at q = (1/9, 1/9, 0), ×2, 36 cm⁻¹, 3.7 km/s, 1.0 ps, 0.9%; branch 3 at q = (0, 1/9, 0), ×2, 28 cm⁻¹, 4.1 km/s, 0.83 ps, 0.9%; branch 1 at q = (0, 1/9, 0), ×2, 14 cm⁻¹, 2.2 km/s, 2.5 ps, 0.8%; branch 2 at q = (2/9, 1/9, 1/7), ×2, 33 cm⁻¹, 2.1 km/s, 3.6 ps, 0.8%. The modes nearest Γ also stand for the longer waves that the mesh misses, so their shares, and those of the lowest frequencies, depend on the mesh. The four-phonon rates are sampled at random, so the lifetime and share of a mode that is scattered mostly that way can be far off.", "It would be 26% higher without four-phonon scattering, the same with one isotope of each element, and the same by relaxation times, which treat every collision as resisting the flow. Tunnelling between modes gives 75% of it, or 0.60 W/(m K), which is left out of the shares of the heat above. In grains of 100 nm, whose walls scatter every phonon, it is 0.81 W/(m K), or 100% as much. That includes 0.60 W/(m K) of tunnelling, which was calculated again with the walls' scattering added to the modes' widths. Of the heat in those grains, tunnelling aside, half is carried below 128 cm⁻¹ and nine tenths below 378, and the lowest three branches carry 34%. With tunnelling, the conductivity within such a grain is 0.72 W/(m K) along a, 0.85 along b and 0.80 along c. Tunnelling isn't calculated again for the mean values without four-phonon scattering and with one isotope of each element, but is held at 0.60 W/(m K).", "By the fitted force constants, the lowest optical mode at Γ is 40 cm⁻¹, moving the atoms mostly along b, with 59% of its kinetic energy on Sb and 41% on F (25% on F4); and the lowest mode of the waves that double the cell, at q = (0, 0, 1/2), is 25 cm⁻¹, moving the atoms mostly along b, with 73% of its kinetic energy on Sb and 25% on F (11% on F1). Under 40 cm⁻¹ the fit can be off by tens of cm⁻¹, and can hide a weak instability. A mode can be low because its atoms are heavy, so these shares needn't show which atom is held most loosely.", "At 600 K its phonons are strongly damped. Heat then also shifts their frequencies, which is left out, and can change the value by a third or more.", "A separate calculation of its harmonic spectrum, by frozen waves, found no imaginary mode at its own wavevectors."]}, "run_times": {"this_property": ["Drawing of randomly displaced supercells: 4 s on 4 vCPUs (AMD EPYC).", "r²SCAN+U single point, 74 runs (spin-polarised): from 15 s (84 atoms, 2 k-points) to 2.3 min (140 atoms, 6 k-points) on 16 vCPUs (AMD EPYC), summing to 62 min.", "PBEsol+U single point, 2 runs (28 atoms, spin-polarised): 11 s (36 k-points) and 25 s (120 k-points) on 16 vCPUs (AMD EPYC).", "PBEsol+U relaxation (28 atoms, 36 k-points, spin-polarised, 9 steps): 27 s on 16 vCPUs (AMD EPYC).", "PBEsol+U single point with band energies, 2 runs (28 atoms, 120 k-points, spin-polarised): 31 s (bands at 22 k-points) and 42 s (bands at 116 k-points) on 16 vCPUs (AMD EPYC).", "PBEsol+U DFPT permittivity and Born charges with their ground state (28 atoms, 36 k-points, further k-points of its own for the field's response, spin-polarised): 99 s on 16 vCPUs (AMD EPYC).", "phono3py and FourPhonon, phonon Boltzmann transport with three-phonon scattering and randomly sampled four-phonon processes, after a fit of force constants to given forces (14 atoms, 567 three-phonon q-points): 9.3 min on 16 vCPUs (AMD EPYC).", "Together these used 20 vCPU-hours."]}}